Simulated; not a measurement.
{"series": "Permittivity and gap: rutile TiO₂ with 1 Be for Ti and 2 M for Ti in 8 formula units, in the lowest arrangement found, stress-free", "what_changes": "M", "about": "These values are gathered from the members' own records, and the series may have further members that aren't given here. A pair of members is compared in the methods that have both. The methods disagree on it if two put it in opposite orders, each by more than any stated margin, and it's otherwise too close to tell if one is within that margin. Signs are counted likewise. A percentage is null where the mean size is within the margin. Agreement between methods doesn't show that they're right.", "quantities": [{"quantity": "1000 over the mean static permittivity", "methods_and_checks": ["DFT in VASP at 0 K, in small ordered cells, from structures that the learned potential PET-MAD proposed. Each functional has its own relaxations. A ferroelectric cell's permittivity is that of one frozen domain. So a dopant or strain that makes it more polar can lower it here, and yet raise it at room temperature, by bringing the Curie point nearer. No such permittivity has a check against measurements. Of the checks against measurements that bear on such cells, r²SCAN+rVV10 passed 1 and missed 3, as the members' records say. It missed the check of changes with doping and alloying. A doped cell is one arrangement in one shape of cell, either of which can decide the sign of a change. Undoped rutile TiO₂ is much too soft here. Its permittivity in r²SCAN+rVV10 is about 270 along a and 440 along c, against a measured 90 and 167 at room temperature, and 115 and 251 at 4 K (Samara and Peercy). So it probably turns polar too readily with strain or dopants. In PBEsol even the stress-free crystal distorts, by its vibration at (½, ½, ¼), which the real one doesn't."], "members": [{"member": "Sb", "note": "As the cell repeats, its added Be and Sb atoms form an endless network of sites under 4.7 Å apart. By formal charges, its ions' shifts give a polarisation in µC/cm² of 28.2 in r²SCAN+rVV10, 29.4 in PBEsol and 28.4 in the LDA. Its own record lists a doubt.", "r²SCAN+rVV10": 27.5, "PBEsol": 25.7, "LDA": 28.5}, {"member": "Ta", "note": "As the cell repeats, its added Ta and Be atoms form an endless network of sites under 4.7 Å apart. By formal charges, its ions' shifts give a polarisation in µC/cm² of 21.2 in r²SCAN+rVV10, 19.8 in PBEsol and 22.1 in the LDA. Its own record lists a doubt.", "r²SCAN+rVV10": 14.3, "PBEsol": 14.0, "LDA": 14.5}], "agreement": {"margin": 0.4, "all methods": {"on_each_member's_sign": {"agree": 2, "disagree": 0}, "on_each_pair's_order": {"agree": 1, "disagree": 0}}, "PBEsol against r²SCAN+rVV10": {"on_each_member's_sign": {"agree": 2, "disagree": 0}, "on_each_pair's_order": {"agree": 1, "disagree": 0}, "mean_difference": -1.05, "mean_absolute_difference_as_percent_of_the_mean_size": 5.0, "mean_absolute_difference_in_changes_between_members_as_percent_of_their_mean_size": 11.4}, "LDA against r²SCAN+rVV10": {"on_each_member's_sign": {"agree": 2, "disagree": 0}, "on_each_pair's_order": {"agree": 1, "disagree": 0}, "mean_difference": 0.6, "mean_absolute_difference_as_percent_of_the_mean_size": 2.9, "mean_absolute_difference_in_changes_between_members_as_percent_of_their_mean_size": 6.1}}}, {"quantity": "the permittivity between fields of ±1 MV/cm along the most polarisable axis", "methods_and_checks": ["DFT in VASP at 0 K, in small ordered cells, from structures that the learned potential PET-MAD proposed. Each functional has its own relaxations. Of the checks against measurements that bear on such cells, r²SCAN+rVV10 passed none and missed 1, as the members' records say. A doped cell is one arrangement in one shape of cell, either of which can decide the sign of a change."], "members": [{"member": "Sb", "note": "As the cell repeats, its added Be and Sb atoms form an endless network of sites under 4.7 Å apart. Its own record lists a doubt.", "r²SCAN+rVV10": 38.5, "PBEsol": 41.1, "LDA": 37.1}, {"member": "Ta", "note": "As the cell repeats, its added Ta and Be atoms form an endless network of sites under 4.7 Å apart. Its own record lists a doubt.", "r²SCAN+rVV10": 144.0, "PBEsol": 113.0, "LDA": 112.0}], "agreement": {"margin": 3.4, "all methods": {"on_each_member's_sign": {"agree": 2, "disagree": 0}, "on_each_pair's_order": {"agree": 1, "disagree": 0}}, "PBEsol against r²SCAN+rVV10": {"on_each_member's_sign": {"agree": 2, "disagree": 0}, "on_each_pair's_order": {"agree": 1, "disagree": 0}, "mean_difference": -14.2, "mean_absolute_difference_as_percent_of_the_mean_size": 18.4, "mean_absolute_difference_in_changes_between_members_as_percent_of_their_mean_size": 31.8}, "LDA against r²SCAN+rVV10": {"on_each_member's_sign": {"agree": 2, "disagree": 0}, "on_each_pair's_order": {"agree": 1, "disagree": 0}, "mean_difference": -16.7, "mean_absolute_difference_as_percent_of_the_mean_size": 18.3, "mean_absolute_difference_in_changes_between_members_as_percent_of_their_mean_size": 29.0}}}, {"quantity": "the gap, in eV", "methods_and_checks": ["DFT in VASP at 0 K, in small ordered cells, from structures that the learned potential PET-MAD proposed. Each functional has its own relaxations, but for the hybrids and any G₀W₀, which are on the r²SCAN+rVV10 structures. Of the checks against measurements that bear on such cells, HSE06 passed 1 and missed none, as the members' records say. A doped cell is one arrangement in one shape of cell, either of which can decide the sign of a change."], "members": [{"member": "Sb", "note": "As the cell repeats, its added Be and Sb atoms form an endless network of sites under 4.7 Å apart. Its own record lists a doubt.", "r²SCAN+rVV10": 2.35, "PBEsol": 1.84, "LDA": 1.89, "HSE06": 3.54, "dielectric-dependent hybrid": 3.55}, {"member": "Ta", "note": "As the cell repeats, its added Ta and Be atoms form an endless network of sites under 4.7 Å apart. Its own record lists a doubt.", "r²SCAN+rVV10": 2.76, "PBEsol": 2.4, "LDA": 2.37, "HSE06": 4.01, "dielectric-dependent hybrid": 3.87}], "agreement": {"margin": 0.02, "all methods": {"on_each_member's_sign": {"agree": 2, "disagree": 0}, "on_each_pair's_order": {"agree": 1, "disagree": 0}}, "PBEsol against r²SCAN+rVV10": {"on_each_member's_sign": {"agree": 2, "disagree": 0}, "on_each_pair's_order": {"agree": 1, "disagree": 0}, "mean_difference": -0.435, "mean_absolute_difference_as_percent_of_the_mean_size": 17.0, "mean_absolute_difference_in_changes_between_members_as_percent_of_their_mean_size": 36.6}, "LDA against r²SCAN+rVV10": {"on_each_member's_sign": {"agree": 2, "disagree": 0}, "on_each_pair's_order": {"agree": 1, "disagree": 0}, "mean_difference": -0.425, "mean_absolute_difference_as_percent_of_the_mean_size": 16.6, "mean_absolute_difference_in_changes_between_members_as_percent_of_their_mean_size": 17.1}, "HSE06 against r²SCAN+rVV10": {"on_each_member's_sign": {"agree": 2, "disagree": 0}, "on_each_pair's_order": {"agree": 1, "disagree": 0}, "mean_difference": 1.22, "mean_absolute_difference_as_percent_of_the_mean_size": 47.7, "mean_absolute_difference_in_changes_between_members_as_percent_of_their_mean_size": 14.6}, "dielectric-dependent hybrid against r²SCAN+rVV10": {"on_each_member's_sign": {"agree": 2, "disagree": 0}, "on_each_pair's_order": {"agree": 1, "disagree": 0}, "mean_difference": 1.16, "mean_absolute_difference_as_percent_of_the_mean_size": 45.2, "mean_absolute_difference_in_changes_between_members_as_percent_of_their_mean_size": 22.0}}}]}